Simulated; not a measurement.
{"subject": "Diffusion of one Cu adatom on Pt(111) under 1.5% of biaxial tension", "series": ["Adatoms on Pt(111) under 1.5% of biaxial tension, in which the adatom changes", "Cu adatoms on Pt(111), under strain, in which the biaxial strain changes"], "substrate": "The cell has Pt₆₄ and one adatom, in 11.25 × 11.25 Å at 60°, and is 22.3 Å high. It was cut from the fcc crystal (a = 3.918 Å in PBEsol), with close-packed rows along x, and its lowest 32 atoms are held. The clean slab was relaxed in each semilocal method, also from one random shake, which found nothing lower by over 0.02 eV. No other reconstruction was tried, whatever the real face does.", "method": {"PBEsol": "Plane-wave PAW in the DFT code, with a cutoff of 420 eV (the middle of a smooth one), 3 × 3 k-points centred on Γ, Gaussian smearing of 0.15 eV extrapolated to zero, and a dipole correction. Sites and saddles were run without spin, unless a test of each found a lower magnetic state. Each site and saddle is converged to 0.03 eV/Å on DFT's own forces, and each saddle's DFT curvature along its path is negative or nearly zero, unless a doubt says otherwise. Forces had an SCF tolerance of 1e-6 eV an atom, which is looser than the default. Each energy had the default, and the program's search for lower electronic states. In a magnetic slab that search keeps the order of the slab's moments.", "r²SCAN+rVV10": "Converged in the same way at its own lattice constant (+0.2%), with a cutoff of 570 eV. Its points began at PBEsol's, and it had no search of its own for other sites or paths.", "RPBE": "Converged in the same way at its own lattice constant (+1.9%), with a cutoff of 420 eV. Its points began at PBEsol's, and it had no search of its own for other sites or paths.", "search": "The learned potential PET-MAD-S v1.6.0 and then PET-OMAD-S v1.0.0, corrected to this case's 9 PBEsol points, proposed the structures. From 6 unlike places it found 2 sites and traced 2 paths between sites, and 4 exchanges with one surface atom, of which DFT followed the lowest if it came within about 0.6 eV of the hops. Every energy here is DFT's, but which sites a saddle joins, and the stability of each point in other directions, rest on that corrected potential. An exchange that DFT didn't follow can still end far below the adatom's lowest site.", "left_out": "The energies have no zero-point or thermal part, and no spin–orbit coupling. The cell is neutral, and the surface has no defects but those named."}, "known_errors": ["No measurement on a strained, capped, alloyed or partly covered metal was compared. Against 87 measured barriers on flat faces, mostly of metals, r²SCAN+rVV10's median error is 26% (0.08 eV), more often too high than too low, which misses our mark of 20%. Between cases that share an adatom or a substrate and differ by over 0.1 eV, it has the right order in 169 of 186 pairs, with a mean error of 47% of the mean difference. The measurements have errors too, and those of different laboratories sometimes differ severalfold. On the 67 that all three have, the median errors are 25% in r²SCAN+rVV10, 26% in PBEsol and 19% in RPBE.", "Against 26 measured adsorption energies of metal atoms, nearly all on metals, r²SCAN+rVV10's median error is 26% (0.53 eV; always guessing the measured median gives 15%), and it binds too strongly in 21. That misses our mark of 10%.", "A harder search from other starts, begun on another potential, was made for 24 random cases of this sort. It changed none of 31 barriers by over 0.03 eV, and 2 more had a value in only one of the searches. Rearranged structures are only met by chance, and it met one over 0.1 eV below the usual search's lowest in 1 of those cases. In one its lowest site was 1.6 eV (20%) higher.", "In 15 random cases on flat metals, two more layers with a finer k-mesh and more vacuum changed barriers by a mean of 0.01 eV (2% of their mean size) and at most 0.03 eV, and adsorption energies by a mean of 0.04 eV (1% or less of their mean size) and at most 0.14 eV. In 1 case the larger cell gave no barrier. In one more the two cells' lowest sites were unlike structures, 2.8 eV apart.", "In 11 random cases on flat metals, a wider cell changed barriers by a mean of 0.01 eV (3% of their mean size) and at most 0.07 eV, and adsorption energies by a mean of 0.04 eV (1% of their mean size) and at most 0.11 eV. In one more the two cells' lowest sites were unlike structures, 1.1 eV apart."], "meanings": "An adsorption energy is from the clean slab and the free atom, and is negative where the atom binds. A barrier for hopping is the highest saddle on the lowest route that was found from the adatom's lowest site to a copy of it, less that site's energy. A structure counts as rearranged, and not as a site, if an atom of the slab has left its place, or if the adatom lies over 2 Å below where it would touch the slab from above (by covalent radii).", "doubts": ["Some of these results are doubtful; see the notes after them."], "energies_eV": {"barrier for hopping, in the easiest direction": {"PBEsol": 0.202, "r²SCAN+rVV10": 0.204, "RPBE": 0.172}, "adsorption energy": {"PBEsol": -3.674, "r²SCAN+rVV10": -3.761, "RPBE": -2.852}}, "agreement_between_methods": ["The barrier for hopping spans 0.032 eV among these 3 methods, or 17% of their mean size.", "The adsorption energy spans 0.909 eV among these 3 methods, or 27% of their mean size.", "They agree on the sign of each energy that more than one of them gives."], "rates_per_second": {"about": "At 25, 100, 250 and 400 °C, for crossing one copy of that saddle from the site that its barrier counts from, by transition-state theory with no tunnelling or recrossing. Every method takes PBEsol's prefactors, which treat the adatom alone, on a held slab, as a quantum harmonic oscillator. The prefactors haven't been checked against measurements, and an error of 0.1 eV in a barrier changes a rate 49-fold at 25 °C and 5.6-fold at 400 °C.", "hopping, in the easiest direction": {"prefactor": "2.6e12, 2.6e12, 2.6e12, 2.6e12 (from vibrations of 3.5, 3.5 and 6.0 THz at the site, and 4.7 and 6.1 THz across the saddle)", "note": "The barrier is under 3 kT from 400 °C in RPBE. The motion is then no longer by separate hops, and the rate is only a scale.", "PBEsol": "1.0e9, 4.9e9, 2.9e10, 8.0e10", "r²SCAN+rVV10": "9.3e8, 4.6e9, 2.8e10, 7.7e10", "RPBE": "3.2e9, 1.2e10, 5.7e10, 1.3e11", "fastest_over_slowest": "3.5, 2.7, 2, 1.7"}}, "routes_in_PBEsol": {"barrier for hopping, in the easiest direction": "Routes of this height span the whole plane. On the corrected potential one of them has 2 moves, of 1.6 and 1.6 Å, and advances by (2.8, 0.0) Å."}, "sites_and_saddles_in_PBEsol": {"lowest site": {"place": "an fcc hollow (above no atom of the second layer)", "nearest_neighbours_A": "3 Pt at 2.46", "height_over_the_clean_slab's_outermost_atom_A": 1.78, "most_displaced_atom_of_the_slab": "Pt, by 0.09 Å", "adatom's_Bader_charge_e": 0.33, "adatom's_Hirshfeld_moment_muB": 0.0, "change_in_the_work_function_eV": -0.49, "atoms_around_the_adatom_A": "Cu 0.00 0.00 0.00; Pt 0.00 1.71 -1.77; Pt -1.48 -0.86 -1.77; Pt 1.48 -0.86 -1.77; Pt 2.82 1.63 -1.78; Pt 0.00 -3.26 -1.78; Pt -2.82 1.63 -1.78"}, "saddle of the hop": {"energy_over_the_lowest_site_eV": 0.202, "place": "a bridge", "nearest_neighbours_A": "2 Pt at 2.40", "height_over_the_clean_slab's_outermost_atom_A": 1.8, "most_displaced_atom_of_the_slab": "Pt, by 0.15 Å", "adatom's_Bader_charge_e": 0.33, "adatom's_Hirshfeld_moment_muB": 0.0, "change_in_the_work_function_eV": -0.48, "adatom's_rough_share_of_the_motion_along_the_path": 0.95, "atoms_around_the_adatom_A": "Cu 0.00 0.00 0.00; Pt 0.73 -1.37 -1.82; Pt -0.82 1.32 -1.82; Pt 2.03 1.17 -1.74; Pt -2.12 -1.23 -1.75; Pt 0.65 0.37 -4.00; Pt 0.66 3.66 -1.80; Pt 3.50 -1.26 -1.80; Pt -0.76 -3.71 -1.80; Pt -3.59 1.20 -1.80"}, "other site 1": {"energy_over_the_lowest_site_eV": 0.072, "place": "an hcp hollow (above an atom of the second layer)", "nearest_neighbours_A": "3 Pt at 2.47", "height_over_the_clean_slab's_outermost_atom_A": 1.8, "most_displaced_atom_of_the_slab": "Pt, by 0.08 Å", "adatom's_Bader_charge_e": 0.34, "adatom's_Hirshfeld_moment_muB": 0.0, "change_in_the_work_function_eV": -0.48, "atoms_around_the_adatom_A": "Cu 0.00 0.00 0.00; Pt 1.48 0.85 -1.78; Pt -1.48 0.85 -1.78; Pt 0.00 -1.71 -1.78; Pt 2.82 -1.63 -1.80; Pt 0.00 3.26 -1.80; Pt -2.82 -1.63 -1.80; Pt 0.00 0.00 -3.99"}}, "clean_surface": {"work_function_eV": {"PBEsol": 5.78, "r²SCAN+rVV10": 5.76, "RPBE": 5.51}, "top_layer's_d_band_centre_from_the_Fermi_level_eV": {"PBEsol": {"Pt": -2.26}}, "largest_Hirshfeld_moment_of_an_atom_muB": {"PBEsol": 0.0, "r²SCAN+rVV10": 0.37, "RPBE": 0.0}}, "free_atom": {"moment_muB": {"PBEsol": 1.0, "r²SCAN+rVV10": 1.0, "RPBE": 1.0}}, "notes_on_the_results": {"doubts": ["For the clean slab, the program warned in RPBE that it couldn't rule out a lower magnetic state.", "The clean slab is magnetic in r²SCAN+rVV10 (up to 0.37 μB on an atom), but not in PBEsol and RPBE. That magnetism may be an error of the functional, which its values then carry."]}, "run_times": ["r²SCAN+rVV10 relaxation of a bulk metal in the DFT code (1 atoms): 10 s on 8 vCPUs (AMD EPYC).", "r²SCAN+rVV10 relaxation of a clean slab (64 atoms): 1,357 s on 16 vCPUs (AMD EPYC).", "PBEsol relaxation of a bulk metal in the DFT code (1 atoms): 7 s on 8 vCPUs (AMD EPYC).", "PBEsol relaxation of a clean slab, 2 runs (64 atoms): 146 to 614 s each on 16 vCPUs (Intel Xeon).", "search for sites and paths on the learned potential PET-MAD-S v1.6.0 (65 atoms): 223 s on 8 vCPUs (AMD EPYC).", "PBEsol single points that steer the search in the DFT code, 2 runs (65 atoms): 13 to 20 s each on one H100.", "search for sites and paths on the learned potential PET-OMAD-S v1.0.0, corrected to the DFT points so far, 3 runs (65 atoms): 75 to 160 s each on 8 vCPUs (AMD EPYC, Intel Xeon).", "PBEsol points that settle a minimum, and its search for lower states, in the DFT code, 2 runs (65 atoms): 33 s each on one H100.", "PBEsol points that settle a saddle, and its search for lower states, in the DFT code (65 atoms): 34 s on one H100.", "PBEsol single point of a clean slab, with the search for lower states, in the DFT code (64 atoms): 325 s on 16 vCPUs (Intel Xeon).", "PBEsol states of a free atom in the DFT code (1 atoms): 11 s on 8 vCPUs (AMD EPYC).", "PBEsol single points for the adatom's vibrations in the DFT code, 2 runs (65 atoms): 18 to 25 s each on one H100.", "r²SCAN+rVV10 single point of a clean slab, with the search for lower states, in the DFT code (64 atoms): 622 s on 16 vCPUs (Intel Xeon).", "r²SCAN+rVV10 states of a free atom in the DFT code (1 atoms): 40 s on 8 vCPUs (AMD EPYC).", "r²SCAN+rVV10 points that settle a minimum, and its search for lower states, in the DFT code, 2 runs (65 atoms): 37 to 41 s each on one H100.", "r²SCAN+rVV10 points that settle a saddle, and its search for lower states, in the DFT code (65 atoms): 48 s on one H100.", "RPBE relaxation of a bulk metal in the DFT code (1 atoms): 8 s on 8 vCPUs (AMD EPYC).", "RPBE relaxation of a clean slab, 2 runs (64 atoms): 55 to 2,091 s each on 16 vCPUs (AMD EPYC, Intel Xeon).", "RPBE single point of a clean slab, with the search for lower states, in the DFT code (64 atoms): 738 s on 16 vCPUs (AMD EPYC).", "RPBE states of a free atom in the DFT code (1 atoms): 11 s on 8 vCPUs (AMD EPYC).", "RPBE points that settle a minimum, and its search for lower states, in the DFT code, 2 runs (65 atoms): 30 to 38 s each on one H100.", "RPBE points that settle a saddle, and its search for lower states, in the DFT code (65 atoms): 35 s on one H100."]}